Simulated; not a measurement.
{"formula": "Sc3Mn2RhGe3", "space_group": "Amm2", "property": "magnetic ground state among collinear orders", "method": {"name": "r²SCAN", "program": "dft", "known_error": "On metals of V to Ni other than oxides and halides in our tests, it told rightly whether a magnet has a net moment or is an antiferromagnet in 82 of 96, made strong magnets' net moments 14% too large on average, and gave moments to 13 of 22 that have no magnetic order. Its competing phases and elements may have used any of our builds. Put on one zero, their energies agreed within 0.13 meV per atom in nine of ten, but about one magnetic run in fifty ended in another state."}, "notes": ["The moments are spins alone, and a site's is that within a sphere whose radius is about 0.4 of its atom's shortest bond.", "A label such as Sc2 counts that element's sites, in the structure's order.", "Plain r²SCAN's moments in the antiferromagnetic metals that we tested were about right where the measured ones are large, but 1 to 2 μB too high where those are about 2 μB or less. Plain r²SCAN also gives moments, small or large, to many metals that have no magnetic order."], "caution": "Some of these results are doubtful; see the notes after them.", "values": {"magnetic_order": "antiferromagnetic", "kind_of_order_is_decided_in_this_method": true, "net_moment_μB_per_formula_unit": 0.0, "site_moments_μB": {"Sc2": [0.07, -0.07, 0.02, -0.02], "Mn": [3.63, -3.63], "Ge2": [0.06, -0.06, 0.03, -0.03]}, "list_of_orders": [{"order": "the ground state's order (spins opposed in all of the Mn–Mn pairs at 2.81 Å, none at 3.96 Å and half at 4.49 Å)", "energy_meV_per_magnetic_atom": -40}, {"order": "spins opposed in all of the Mn–Mn pairs at 2.81 Å, none at 3.96 Å and none at 4.49 Å", "energy_meV_per_magnetic_atom": -31}, {"order": "spins opposed in all of the Mn–Mn pairs at 2.81 Å, none at 3.96 Å and all at 4.49 Å", "energy_meV_per_magnetic_atom": -6.2}, {"order": "parallel spins", "energy_meV_per_magnetic_atom": 0}]}, "structure": {"cell": {"a": 4.009, "b": 11.615, "c": 6.6}, "sites": [["Sc", "2a", 0, 0, 0], ["Sc", "4d", 0, 0.207, 0.3466], ["Mn", "4e", 0.5, 0.1186, 0.6743], ["Rh", "2b", 0.5, 0, 0.313], ["Ge", "2a", 0, 0, 0.5582], ["Ge", "4e", 0.5, 0.1672, 0.0572]], "relaxed_in": "r²SCAN", "starting_structure": "a calculated one from the Open Quantum Materials Database"}, "ground_state": {"method": "r²SCAN", "program": "dft", "energy_above_hull_meV_per_atom": 0}, "notes_on_the_results": {"notes": ["By their coarse meshes of k-points, the list's energies can be several meV off.", "Spins are opposed in all of the Mn–Mn pairs at 2.75 Å.", "This is the lowest state found from ten collinear starts. The list's distances and energies, per Mn, are from rougher runs with fewer k-points, on the structure relaxed from parallel spins. With the two compared states relaxed and with the full k-points, this state lies 57 meV per Mn below parallel spins. The list leaves out further states, from +24 up.", "In its magnetic order, a distortion shifts atoms by up to 0.03 Å, which is averaged out in the structure that is given."]}}